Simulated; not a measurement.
{"formula": "ErFe3(BO3)4", "space_group": "R32", "property": "piezoelectric response", "method": {"name": "r²SCAN+U (U = 2.5 eV on Fe), from the Berry phases and stresses of strained cells, the Born charges and the vibrations at Γ, at 0 K, with those charges from Berry phases, and with the electronic permittivity in HSE06, in its magnetic order", "program": "our DFT code", "known_error": "In our tests of r²SCAN on three crystals like wurtzite, d₃₃ was 2 to 20% from the measured one, and a soft crystal's coefficients, or those whose electrons' and atoms' parts largely cancel, can be much further off; none of those tests used our PAW files with 4f in the core or was on a magnet."}, "notes": ["Perturbation theory here doesn't take r²SCAN with spin, so the electronic permittivity, on which k² and g rest in part, is HSE06's. In our tests HSE06's electronic permittivity was 5% below the measured one in MnO, and 7 to 25% below PBEsol+U's in four oxides.", "The coefficients are the independent ones of one domain, in Voigt's notation, with x along a and y in the plane of a and b. e is for a held strain, and d for a free crystal. Both change sign in the inverted crystal.", "The remaining notes are on the crystal's structure and ground state.", "Er is calculated as trivalent, with its 4f electrons held in the core, so their moment and levels are left out. Its PAW file is pslibrary's, regenerated with an added f projector that was set by agreement with VASP.", "In our tests on oxides, the gap in r²SCAN with a U missed measured ones by 0.5 eV on average, and was about as often too wide as too narrow.", "r²SCAN+U can choose the wrong magnetic order, or give one to a crystal that really has none."], "values": {"largest_longitudinal_e_C_per_m2": 0.79, "largest_longitudinal_d_pC_per_N": 7.3, "largest_shear_d_pC_per_N": 17.8, "size_of_hydrostatic_d_pC_per_N": 0.0, "largest_longitudinal_g_mV_m_per_N": 56.1, "largest_thickness_coupling_k2_percent": 1.5, "largest_shear_thickness_coupling_k2_percent": 8.2, "largest_clamped_film_e31f_C_per_m2": 1.34, "largest_harvesting_figure_GPa": 15.5, "e_C_per_m2": {"e11": -0.79, "e14": 0.32}, "d_pC_per_N": {"d11": -7.3, "d14": 14.8}, "elastic_constants_GPa": {"C11": 352, "C12": 184, "C13": 110, "C33": 225, "C44": 50.1, "C14": 29.0}}, "structure": {"cell": {"a": 9.535, "c": 7.555}, "sites": [["Er", "3a", 0, 0, 0], ["Fe", "9d", 0.4525, 0, 0], ["B", "3b", 0, 0, 0.5], ["B", "9e", 0.5492, 0, 0.5], ["O", "9e", 0.1439, 0, 0.5], ["O", "9e", 0.4058, 0, 0.5], ["O", "18f", 0.0223, 0.8144, 0.1794]], "relaxed_in": "r²SCAN+U (U = 2.5 eV on Fe)", "starting_structure": "a measured one from the Crystallography Open Database"}, "ground_state": {"method": "r²SCAN+U", "program": "our DFT code", "energy_above_hull_meV_per_atom": 23, "magnetic_order_without_4f_moments": "antiferromagnetic"}, "notes_on_the_results": {"notes": ["The longitudinal e is largest in size along a, at −0.79 C/m². Of that, +0.29 comes from the electrons with the atoms held, and −1.08 from the atoms' shifts, to which the vibration at 88 cm⁻¹ (56% Er, 23% O and 18% Fe, by kinetic energy) gives −0.66.", "A plate's most nearly longitudinal thickness vibration has a coupling k² of up to 1.5%, with the plate's normal along a. Along it, the static permittivity with the cell held is 12.9, and the stiffness against stretching is 352 GPa. A shear thickness vibration's k² is up to 8.2%, with the normal along (x, y, z) = (0.00, −0.92, 0.39). Its motion is along (x, y, z) = (1.00, 0.00, 0.00), with an e of 0.78 C/m² in size and a stiffness at zero field of 57.3 GPa. The static permittivity along that normal is 13.5.", "In a film that its substrate holds in the plane, the transverse coefficient e₃₁,f, which is the charge on its faces for a stretch in the plane, is up to 1.34 C/m² in size, with the film's normal along a. With that normal, e₃₁,f is +1.34 C/m² for a stretch along (x, y, z) = (0.00, 0.94, 0.33), against +0.11 for one across that. Of the +1.34, −0.43 comes from the electrons with the atoms held, and +1.77 from the atoms' shifts, to which the vibration at 88 cm⁻¹ (56% Er, 23% O and 18% Fe, by kinetic energy) gives +1.12. The harvesting figure e₃₁,f²/ε is up to 15.5 GPa, with the normal along a, where the film's relative permittivity is 13.1.", "In size, the largest longitudinal d is 7.3 pC/N, along a. The largest voltage coefficient g of a plate with electrodes on its faces, which is d over the free crystal's permittivity, both along its normal, is 56.1 mV m/N, along a. The largest shear coefficient of any cut is 17.8 pC/N in size, with the field along (x, y, z) = (0.00, 0.93, 0.38), and the shear in the plane normal to the field. The crystal isn't polar, so an equal pressure on all sides gives no polarisation.", "For comparison, the crystal was relaxed again and calculated wholly in PBEsol, with a U of 3.5 eV on Fe. Its volume there is 0.3% smaller. Its gap on the k-mesh is then 2.11 eV. That gives a largest longitudinal e of 0.82 C/m² and d of 8.6 pC/N. That relaxation, and any run in PBEsol with phonons or Berry phases, count in this record's times, but not in its values."]}, "run_times": {"this_property": ["Our DFT code, r²SCAN+U finite-difference Γ-point phonons with their ground state (40 atoms, 50 k-points, spin-polarised): 36 min on 16 vCPUs (AMD EPYC).", "Our DFT code, r²SCAN+U single point with Berry-phase polarisation, 30 runs (40 atoms, 4×4×4 k-mesh, spin-polarised): 16 to 64 s each on 16 vCPUs (AMD EPYC), summing to 25 min.", "Our DFT code, HSE06 single point (40 atoms, 3×3×3 k-mesh, spin-polarised): 6.0 min on 16 vCPUs (AMD EPYC).", "Our DFT code, HSE06 DFPT permittivity and Born charges with their ground state (40 atoms, 3×3×3 k-mesh, spin-polarised): 26 min on 32 vCPUs (AMD EPYC).", "Our DFT code, PBEsol+U single point (40 atoms, 3×3×3 k-mesh, spin-polarised): 35 s on 4 vCPUs (AMD EPYC).", "Our DFT code, PBEsol+U single point (40 atoms, 108 k-points, spin-polarised): 22 s on 16 vCPUs (AMD EPYC).", "Our DFT code, PBEsol+U relaxation (40 atoms, 3×3×3 k-mesh, spin-polarised, 5 steps): 43 s on 16 vCPUs (AMD EPYC).", "Our DFT code, PBEsol+U single point with band energies, 2 runs (40 atoms, 108 k-points, spin-polarised): 62 s (bands at 43 k-points) and 62 s (bands at 28 k-points) on 16 vCPUs (AMD EPYC).", "Our DFT code, PBEsol+U DFPT Γ-point phonons, permittivity and Born charges with their ground state (40 atoms, 50 k-points, 72-point k-mesh for the field's response in a reduced basis, spin-polarised): 66 min on 16 vCPUs (AMD EPYC).", "Our DFT code, PBEsol+U single point with Berry-phase polarisation, 5 runs (40 atoms, 4×4×4 k-mesh, spin-polarised): 1.9 to 2.9 min each on 16 vCPUs (AMD EPYC), summing to 13 min.", "Together these used 54 vCPU-hours."]}}